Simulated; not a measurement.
{"formula": "Cu14InGa", "space_group": "P4/mmm", "property": "orbital make-up of the electronic states", "method": {"name": "r²SCAN, with Löwdin's projections of the states", "program": "our DFT code", "known_error": "In our tests on 61 crystals, our DFT code and VASP agreed within 0.05 eV on a centre and 1 point on a share nine times in ten, but another choice of orbitals often changes a share by 10 to 60% of itself, and typically moves a centre by 0.1 eV, or by 0.3 for an early metal's d and 0.7 for a metal's p."}, "notes": ["Our DFT code projects the states on free atoms' orbitals, made orthogonal by Löwdin's method, and our own script averages over energy, so counts and shares are approximate.", "A shell's centre is the mean energy of the middle 80% of its filled states, over all its element's atoms, and its marks are the means around their 10% and 90% points. Its count includes its share of the bonds, so a formally empty shell has one too.", "Energies are from the Fermi level, and states are counted down to −12 eV, or −17 for In 5s, In 5p, Ga 4s and Ga 4p. A shell may have gaps between its marks, so its centre is a mean and needn't be a level. Weight in a distant band can pull a mark far out, and the centre too.", "Densities of states are of both spins, and are converged to about 5%, except beside narrow peaks and in dips. Those at the Fermi level are averaged over about 0.1 eV, so beside a steep edge they take in its tail.", "These states are calculated without spin–orbit coupling, which would split In 5p."], "caution": "Some of these results are doubtful; see the notes after them.", "values": {"filled_shells": {"Cu 3d": {"electrons_per_atom": 9.8, "centre_eV": -3.16, "lower_mark_eV": -4.6, "upper_mark_eV": -1.9}, "In 5s": {"electrons_per_atom": 1.3, "centre_eV": -6.7, "lower_mark_eV": -9.7, "upper_mark_eV": -1.3}, "In 5p": {"electrons_per_atom": 2.8, "centre_eV": -4.16, "lower_mark_eV": -7.7, "upper_mark_eV": -0.6}, "Ga 4s": {"electrons_per_atom": 1.4, "centre_eV": -7.0, "lower_mark_eV": -10.0, "upper_mark_eV": -1.3}, "Ga 4p": {"electrons_per_atom": 2.8, "centre_eV": -4.08, "lower_mark_eV": -7.5, "upper_mark_eV": -0.6}}, "states_at_the_fermi_level_per_eV_per_atom": 0.3, "mean_states_per_eV_per_atom_in_ranges_from_the_fermi_level": {"−1.5 to 0 eV": 0.35, "−0.3 to 0 eV": 0.29, "0 to 0.3 eV": 0.28, "0 to 1.5 eV": 0.26}, "shares_at_the_fermi_level_percent": {"Cu 3d": 30, "Ga 4p": 10, "In 5p": 10, "Ga 4s": 2, "In 5s": 2, "the rest": 46}, "states_at_the_fermi_level_per_eV_per_atom_of_its_element": {"Cu 3d": 0.1, "In 5s": 0.11, "In 5p": 0.45, "Ga 4s": 0.11, "Ga 4p": 0.46}}, "structure": {"cell": {"a": 5.233, "c": 7.144}, "sites": [["Cu", "1a", 0, 0, 0], ["Cu", "1c", 0.5, 0.5, 0], ["Cu", "2e", 0, 0.5, 0.5], ["Cu", "2f", 0, 0.5, 0], ["Cu", "8r", 0.2548, 0.2548, 0.2387], ["In", "1b", 0, 0, 0.5], ["Ga", "1d", 0.5, 0.5, 0.5]], "relaxed_in": "r²SCAN", "starting_structure": "a calculated one from the Alexandria database"}, "ground_state": {"method": "r²SCAN", "program": "our DFT code", "energy_above_hull_meV_per_atom": 29, "magnetic_order": "none"}, "notes_on_the_results": {"notes": ["Within 1.5 eV of the Fermi level the density of states, per eV and atom and averaged over about 0.1 eV, is highest (0.49) at the lower end of that range. Within 1.5 eV of the Fermi level it is lowest (0.21) at +1.45 eV.", "The rest of the states lies in shells that aren't named, such as most elements' outer s, or in no orbital, as between the atoms. At the Fermi level it is so large that the named shells are a poor description. Most metals' empty p shells aren't projected on, so their neighbours' counts and shares take in part of that weight."]}, "run_times": {"this_property": ["Our DFT code, r²SCAN single point with density of states (16 atoms, 245 k-points, 1,521-point k-mesh for the density of states): 38 s on 16 vCPUs (Intel Xeon)."]}}